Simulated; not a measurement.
{"formula": "Ba2Y(BO3)2Cl", "space_group": "P2_1/m", "property": "electric field gradients and quadrupole couplings", "method": {"name": "r²SCAN", "program": "dft", "known_error": "In our tests on 74 crystals, 83 quadrupole couplings of various elements lay typically 10% from the measured ones, and within 25% four times in five, though small ones can be far off."}, "notes": ["The gradients are for atoms at rest. Vzz is the tensor's principal value of largest size. A coupling is the size of eQVzz/h, for the isotope's tabulated quadrupole moment Q (Stone, IAEA, INDC(NDS)-0833, 2021). A site's number counts its element's sites in the structure's order.", "The remaining notes are on the crystal's structure and ground state.", "The gap in r²SCAN is typically 20 to 30% too narrow, by our tests."], "caution": "Some of these results are doubtful; see the notes after them.", "structure": {"cell": {"a": 6.436, "b": 5.308, "c": 11.31, "beta": 96.08}, "sites": [["Ba", "2e", 0.0923, 0.25, 0.2061], ["Ba", "2e", 0.3428, 0.25, 0.5751], ["Y", "2e", 0.3471, 0.25, 0.9131], ["B", "2e", 0.6237, 0.25, 0.2746], ["B", "2e", 0.7895, 0.25, 0.9269], ["O", "2e", 0.4758, 0.25, 0.3535], ["O", "2e", 0.9924, 0.25, 0.9059], ["O", "4f", 0.2913, 0.5278, 0.7624], ["O", "4f", 0.3247, 0.5303, 0.0656], ["Cl", "2e", 0.8509, 0.25, 0.5862]], "relaxed_in": "r²SCAN", "starting_structure": "a calculated one from the Materials Project"}, "values": {"sites": {"Ba1": {"Vzz_1e21_V_per_m2": 13.6, "asymmetry": 0.99, "isotope": "137Ba", "quadrupole_coupling_size_MHz": 77.4, "highest_NQR_line_MHz": 44.6}, "Ba2": {"Vzz_1e21_V_per_m2": -15.6, "asymmetry": 0.62, "isotope": "137Ba", "quadrupole_coupling_size_MHz": 88.9, "highest_NQR_line_MHz": 47.2}, "Y": {"Vzz_1e21_V_per_m2": 1.65, "asymmetry": 0.48}, "B1": {"Vzz_1e21_V_per_m2": 2.68, "asymmetry": 0.13, "isotope": "11B", "quadrupole_coupling_size_MHz": 2.63, "highest_NQR_line_MHz": 1.32}, "B2": {"Vzz_1e21_V_per_m2": 2.62, "asymmetry": 0.17, "isotope": "11B", "quadrupole_coupling_size_MHz": 2.57, "highest_NQR_line_MHz": 1.29}, "O1": {"Vzz_1e21_V_per_m2": -5.32, "asymmetry": 0.66, "isotope": "17O", "quadrupole_coupling_size_MHz": 3.29, "highest_NQR_line_MHz": 0.92}, "O2": {"Vzz_1e21_V_per_m2": -5.73, "asymmetry": 0.64, "isotope": "17O", "quadrupole_coupling_size_MHz": 3.55, "highest_NQR_line_MHz": 0.997}, "O3": {"Vzz_1e21_V_per_m2": -5.04, "asymmetry": 0.87, "isotope": "17O", "quadrupole_coupling_size_MHz": 3.12, "highest_NQR_line_MHz": 0.841}, "O4": {"Vzz_1e21_V_per_m2": -4.99, "asymmetry": 0.82, "isotope": "17O", "quadrupole_coupling_size_MHz": 3.09, "highest_NQR_line_MHz": 0.841}, "Cl": {"Vzz_1e21_V_per_m2": -1.36, "asymmetry": 0.75, "Vzz_axis": "at 67° to its shortest bond (to Ba)", "isotope": "35Cl", "quadrupole_coupling_size_MHz": 2.69, "highest_NQR_line_MHz": 1.47}}}, "ground_state": {"method": "r²SCAN", "program": "dft", "energy_above_hull_meV_per_atom": 0, "magnetic_order": "none"}, "notes_on_the_results": {"notes": ["By Löwdin's projections, Cl's p orbital along the axis of Vzz holds 1.84 electrons, and the two across it 1.83 each on average. These counts move charge from anions to cations, so they compare only between sites with like neighbours, and to about 0.03 electron. In our tests an imbalance of under 0.2 electron followed the gradient poorly.", "Where the asymmetry is near 1, Vzz's sign and axis say little."]}, "run_times": {"this_property": ["r²SCAN single point with electric field gradients (24 atoms, 108 k-points): 10 s on 16 vCPUs (AMD EPYC).", "r²SCAN single point (24 atoms, 108 k-points): 15 s on 16 vCPUs (AMD EPYC).", "Together these used 6.7 vCPU-minutes."]}}